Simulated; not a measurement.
{"formula": "Sr3Zr2O7", "space_group": "I4/mmm", "property": "refractive index and optical absorption", "method": {"name": "r²SCAN by independent particles, moved to HSE06's gap, without excitons, local fields, phonons or spin–orbit coupling", "program": "dft", "known_error": "In our tests on 54 crystals with direct gaps over 1.2 eV, it missed the refractive index measured below the gap by 3% on average, while Abbe numbers were about a quarter too high, and absorption near the edge was often only half the measured."}, "notes": ["The remaining notes are on the crystal's structure and ground state.", "The gap in r²SCAN is typically 20 to 30% too narrow, by our tests."], "structure": {"cell": {"a": 4.138, "c": 20.96}, "sites": [["Sr", "2a", 0, 0, 0], ["Sr", "4e", 0, 0, 0.1863], ["Zr", "4e", 0, 0, 0.3999], ["O", "2b", 0, 0, 0.5], ["O", "4e", 0, 0, 0.3007], ["O", "8g", 0, 0.5, 0.0982]], "relaxed_in": "r²SCAN", "starting_structure": "a calculated one from the Materials Project"}, "values": {"refractive_index_at_long_wavelengths": 1.93, "electronic_permittivity": 3.73, "refractive_index_at_589_nm": 1.97, "refractive_index_at_589_nm_by_polarisation": {"across c": 1.96, "along c": 1.98}, "birefringence_at_long_wavelengths": 0.028, "birefringence_at_589_nm": 0.03, "abbe_number": 38, "onset_of_direct_absorption_at_1_per_μm_eV": 5.6, "onset_above_band_gap_eV": 0.85, "onset_of_direct_absorption_at_10_per_μm_eV": 5.91, "direct_absorption_at_589_nm_per_μm": 0, "efficiency_of_an_ideal_solar_cell_0.5_μm_thick_by_direct_absorption_percent": 0.0}, "ground_state": {"method": "r²SCAN", "program": "dft", "energy_above_hull_meV_per_atom": 37, "magnetic_order": "none"}, "notes_on_the_results": {"notes": ["Every transition is moved up by 1.05 eV, which makes the least direct gap 5.04 eV, as in HSE06. The band gap in HSE06 is 4.75 eV, and without phonons nothing is absorbed between the two.", "The transition across r²SCAN's least direct gap, at Γ, is forbidden or nearly so: its Kane energy 2|p|²/m is under 0.01 eV. The first transition at that point whose mean Kane energy is 1 eV or more lies 0.61 eV higher.", "Direct absorption that is under 1 per μm, but can still matter in a thick piece, begins at the least direct gap of 5.04 eV.", "Some polarisation reaches 1 per μm at 5.58 eV, and at 5.71 eV all of them do, a spread of 0.13 eV. By axis, it is first reached at 5.58 eV across c and 5.71 eV along c.", "Up to 12 eV, the mean ε₂, smoothed, has peaks of 5.7 at 7.8 eV and 4.6 at 10.2 eV.", "The onsets share the error of HSE06's gap. In our tests on crystals other than halides to which it gave 4 to 6 eV, HSE06 missed 14 measured band gaps by 0.4 eV on average, nearly always too narrow, and 28 edges of absorption by as much, either way.", "The remaining notes are on the crystal's structure and ground state.", "Another structure of this formula, one built by analogy in space group Ccce, lies 21 meV per atom below the crystal."]}, "run_times": {"this_property": ["HSE06 single point with band energies (12 atoms, 49 k-points, bands at 2 k-points): 18 s on 16 vCPUs (AMD EPYC).", "r²SCAN single point with independent-particle optics, 2 runs (12 atoms, 100 k-points): 5 s (1 k-point for the optics, 47 empty bands) and 66 s (64 empty bands) on 4 vCPUs (AMD EPYC).", "Together these used 9.5 vCPU-minutes."]}}